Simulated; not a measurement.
{"formula": "NaCuSe2", "space_group": "Pnnm", "property": "orbital make-up of the electronic states", "method": {"name": "r²SCAN, with Löwdin's projections of the states", "program": "our DFT code", "known_error": "In our tests on 61 crystals, our DFT code and VASP agreed within 0.05 eV on a centre and 1 point on a share nine times in ten, but another choice of orbitals often changes a share by 10 to 60% of itself, and typically moves a centre by 0.1 eV, or by 0.3 for an early metal's d and 0.7 for a metal's p."}, "notes": ["Our DFT code projects the states on free atoms' orbitals, made orthogonal by Löwdin's method, and our own script averages over energy, so counts and shares are approximate.", "A shell's centre is the mean energy of the middle 80% of its filled states, over all its element's atoms, and its marks are the means around their 10% and 90% points. Its count includes its share of the bonds, so a formally empty shell has one too.", "Energies are from the valence-band top, and states are counted down to −12 eV, or −17 for Se 4p. A shell may have gaps between its marks, so its centre is a mean and needn't be a level. Weight in a distant band can pull a mark far out, and the centre too.", "The shares of the highest filled and the lowest empty state are means over any states that are degenerate with them. Those within 0.3 eV can differ, since a flatter band nearby can outweigh that state.", "The rest of the states lies in shells that aren't named, such as most elements' outer s, or in no orbital, as between the atoms. Most metals' empty p shells aren't projected on, so their neighbours' counts and shares take in part of that weight.", "These states are calculated without spin–orbit coupling, which would split Se 4p.", "The remaining notes are on the crystal's structure and ground state.", "r²SCAN puts Cu's and Ag's filled d levels too high, so such a compound's gap is typically 0.6 to 1.1 eV too narrow, and can close."], "values": {"filled_shells": {"Cu 3d": {"electrons_per_atom": 9.5, "centre_eV": -2.94, "lower_mark_eV": -4.2, "upper_mark_eV": -1.7}, "Se 4p": {"electrons_per_atom": 4.8, "centre_eV": -2.25, "lower_mark_eV": -4.6, "upper_mark_eV": -0.5}}, "shares_within_0.3_eV_of_the_valence_band_top_percent": {"Se 4p": 92, "Cu 3d": 4, "the rest": 3}, "shares_within_0.3_eV_of_the_conduction_band_bottom_percent": {"Se 4p": 74, "Cu 3d": 19, "the rest": 6}, "shares_of_the_highest_filled_state_percent": {"Se 4p": 98, "the rest": 2}, "shares_of_the_lowest_empty_state_percent": {"Se 4p": 68, "Cu 3d": 21, "the rest": 10}}, "structure": {"cell": {"a": 6.753, "b": 7.559, "c": 3.543}, "sites": [["Na", "2a", 0, 0, 0], ["Cu", "2d", 0, 0.5, 0.5], ["Se", "4g", 0.168, 0.3634, 0]], "relaxed_in": "r²SCAN", "starting_structure": "a calculated one, made by putting other elements into a structure from the Materials Project or the Crystallography Open Database and relaxing it with the learned potential PET-OMat"}, "ground_state": {"method": "r²SCAN", "program": "our DFT code", "energy_above_hull_meV_per_atom": 11, "magnetic_order": "none"}, "run_times": {"this_property": ["Our DFT code, r²SCAN single point with density of states (8 atoms, 160 k-points, 1,024-point k-mesh for the density of states): 8 s on 16 vCPUs (AMD EPYC)."]}}